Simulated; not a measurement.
{"material": "amorphous SiO₂/largely crystalline HfO₂ with an oxide layer of 75% In and 25% V", "family": "dipole layers between amorphous silica and largely crystalline hafnia", "design": {"dopant": "In", "codopant": "V", "share": 25}, "added_cations_1e14_per_cm2": {"In": 5.44, "V": 1.81}, "method": "Learned potentials made this structure. NEP89 quenched the two films, and PET-MAD relaxed them, and then, with every mass set to 25 u, melted the middle of the stack at 5000 K, held it at 3200 K for 4.5 ps, cooled it to 1400 K in 9 ps and then to 100 K, and relaxed it. r²SCAN at 500 eV (PAW, Γ point, dipole correction) then relaxed it for up to 12 steps, towards 0.12 eV/Å. Atoms tagged 0 stayed where the potentials put them, and those tagged 2 moved as one body. The undoped stacks' and crystalline oxides' values were calculated beforehand in the DFT code, with the same PAW files. A threshold shift is the vacuum step of a blank, which is the same stack with a layer of HfO₂, less this stack's.", "check_against_measurements": "This method missed its check: for six elements, differences between mean shifts were 0.32 V off, where 0.25 was allowed and predicting no change gives 0.44. That supports a large change's direction, and not its size. The other quantities are unchecked. No measured shift was compared for In. No measured shift was compared for V.", "limits": "There is no silicon channel, gate metal or fixed charge, and the layer was put at the interface by hand. The potentials have no explicit long-range electrostatics. PET-MAD's energies favour large dipoles more than r²SCAN's do, so it probably exaggerates differences between layers. The slab's free faces can set its gap. The melt's height is fixed by an assumed volume for each oxide, which the added thickness mostly repeats.", "note": "This is one small glass. Its step scatters from glass to glass by 0.6 to 1.2 V, depending on the layer, so only the mean of many is a prediction. A state's shares are as the DFT code divides it among the atoms, and another division would give other shares.", "zero_of_the_shifts": "The blank only adds HfO₂ to HfO₂, which should shift nothing, yet its vacuum step lies 0.26 ± 0.05 V from that of the stack with no layer, for an unknown cause. So the zero of these shifts is unsure by about that much, and those from the blank were mostly more negative than the measured ones. This layer's mean shift is negative from the blank and positive from the stack with no layer, so the calculation doesn't show which way it moves a threshold.", "threshold_shift_of_all_cells_V": {"mean": -0.093, "standard_error": 0.066, "cells": 123, "mean_from_the_stack_with_no_layer": 0.174}, "r2SCAN": {"vacuum_step_hafnia_less_silica_eV": -0.967, "slab_gap_eV": 2.8, "highest_filled_state_shares": {"O": 0.96, "Si": 0.01, "Hf": 0.02, "In": 0.01, "V": 0.0}, "lowest_empty_state_shares": {"O": 0.27, "Si": 0.0, "Hf": 0.03, "In": 0.03, "V": 0.67}, "threshold_shift_V": 0.051, "largest_force_left_eV_per_angstrom": 0.15, "dopants": {"In": {"effective_coordination_number": 4.5, "oxygen_bond_angstrom": 2.116, "share_of_its_oxygens_on_Si": 0.41, "share_of_its_oxygens_on_Hf": 0.59}, "V": {"effective_coordination_number": 4.05, "oxygen_bond_angstrom": 1.761, "share_of_its_oxygens_on_Si": 0.0, "share_of_its_oxygens_on_Hf": 0.89}}, "Si_O_Si_bridges": 41, "oxygens_on_one_Si": 14, "O_O_bonds": 0}, "structure_from_the_learned_potentials": {"cell_angstrom": [10.5, 10.5, 30.0], "elements": "O O O O O O O O O O Si O O Si O Si O Si Si Si O O Si O Si Si O O O O O O O O O Si Si Si Si O O O O Si Si Si Si O O O O O O Si O Si Si Si O Si Si O O O Si O O O O O O O O O Hf O O Hf O O O O Hf Hf O Hf Hf O O O O O O O Hf Hf Hf O O O Hf O O O O Hf O O O O O Hf Hf O O O O Hf O O O Hf Hf O O Hf Hf O O O Hf O Hf O O Hf Hf O Hf O Hf O O O O O In In V O O O In O In O O In O In O O V O O O", "tags": "1111110101100110011011001100011111101000000011001010110101000101010000002122121222221111211211111221122111122212122222112121221122222111112122111111111111111111111111", "positions_angstrom": [[2.394, 4.198, 11.445], [5.615, 5.198, 15.104], [8.239, 9.439, 10.229], [10.438, 10.314, 11.151], [10.379, 3.901, 10.806], [8.433, 3.839, 15.651], [4.453, 9.65, 7.041], [8.545, 2.023, 17.532], [8.537, 1.467, 6.593], [9.143, 6.035, 11.426], [2.458, 5.804, 11.186], [7.376, 3.233, 5.28], [0.946, 4.693, 7.282], [1.098, 0.266, 12.148], [5.904, 0.086, 10.854], [6.876, 3.673, 9.203], [5.668, 2.308, 6.805], [6.322, 8.6, 16.769], [1.333, 3.134, 10.786], [7.638, 4.477, 6.321], [7.309, 4.668, 10.345], [6.989, 2.109, 9.649], [7.037, 1.801, 6.065], [3.736, 7.984, 9.1], [0.601, 0.511, 15.229], [9.692, 10.015, 9.762], [4.227, 7.091, 6.694], [0.634, 2.072, 6.873], [2.06, 8.692, 7.175], [6.621, 6.182, 12.393], [10.176, 9.87, 15.883], [3.986, 6.139, 10.745], [7.182, 9.296, 12.714], [1.171, 6.116, 10.219], [10.09, 6.966, 17.545], [10.15, 5.696, 7.305], [2.496, 8.13, 13.2], [1.544, 3.213, 7.611], [5.978, 0.838, 9.452], [6.539, 0.26, 5.688], [0.088, 8.867, 9.007], [5.784, 6.479, 8.67], [7.687, 3.846, 7.819], [4.573, 2.698, 7.931], [7.749, 5.234, 11.798], [4.903, 7.148, 9.852], [0.469, 8.68, 7.425], [9.09, 5.178, 6.18], [5.928, 8.057, 10.695], [5.279, 3.87, 8.845], [7.269, 7.499, 17.507], [10.352, 9.984, 6.649], [1.588, 1.726, 11.576], [6.877, 9.301, 11.144], [9.738, 0.863, 8.78], [8.84, 2.292, 15.951], [5.798, 6.813, 7.063], [10.16, 5.463, 10.29], [4.536, 1.378, 8.887], [9.944, 0.983, 7.179], [3.575, 8.362, 7.511], [7.742, 1.64, 14.9], [6.461, 5.6, 6.234], [0.488, 0.518, 13.613], [6.073, 9.755, 6.904], [4.719, 8.308, 16.88], [9.519, 5.755, 8.799], [6.605, 8.215, 6.752], [3.15, 3.108, 7.27], [6.627, 10.364, 8.32], [1.504, 2.949, 9.199], [10.481, 7.232, 6.908], [4.698, 1.346, 22.903], [1.717, 8.209, 14.672], [1.196, 8.067, 24.292], [1.193, 9.321, 22.709], [9.892, 2.74, 20.381], [6.444, 5.483, 23.192], [2.869, 2.589, 20.922], [1.198, 6.596, 22.905], [6.444, 4.108, 24.662], [8.192, 9.323, 22.71], [9.945, 5.484, 23.192], [4.697, 2.816, 24.294], [2.186, 0.479, 15.672], [1.252, 3.701, 20.615], [9.96, 1.278, 19.004], [6.411, 2.585, 19.941], [8.195, 6.599, 22.902], [4.05, 4.019, 18.895], [4.903, 0.239, 19.134], [1.198, 4.07, 22.712], [4.916, 6.298, 18.417], [10.001, 0.152, 21.046], [6.72, 3.61, 14.349], [3.136, 6.282, 19.287], [8.634, 5.571, 16.802], [2.947, 1.668, 24.72], [2.945, 4.109, 24.671], [4.344, 8.208, 20.069], [10.33, 6.55, 19.506], [9.94, 1.669, 24.72], [2.947, 6.92, 24.72], [6.323, 10.29, 21.146], [1.327, 5.111, 19.118], [8.176, 9.43, 20.652], [0.229, 4.562, 16.691], [6.445, 9.36, 24.668], [8.196, 1.351, 22.894], [4.695, 6.598, 22.901], [6.649, 10.173, 17.04], [9.943, 0.233, 23.193], [4.788, 4.631, 17.078], [6.444, 6.917, 24.719], [9.945, 6.919, 24.718], [4.701, 9.322, 22.707], [4.692, 4.071, 22.711], [2.945, 0.234, 23.192], [6.344, 5.1, 20.891], [2.936, 3.469, 16.284], [1.194, 1.346, 22.909], [4.618, 3.479, 20.666], [4.697, 8.067, 24.292], [6.716, 8.473, 15.171], [2.946, 9.36, 24.661], [8.195, 2.817, 24.288], [6.464, 1.293, 18.251], [10.158, 5.264, 21.113], [8.195, 4.075, 22.706], [6.45, 1.666, 24.717], [8.194, 8.068, 24.293], [9.944, 4.111, 24.664], [6.448, 0.231, 23.192], [3.064, 5.242, 21.039], [4.72, 0.109, 14.849], [6.714, 6.303, 19.18], [1.117, 9.419, 20.497], [9.871, 8.209, 20.482], [1.195, 2.819, 24.297], [7.188, 7.847, 20.227], [2.946, 5.481, 23.197], [9.94, 9.36, 24.665], [1.698, 7.656, 19.631], [6.773, 4.898, 17.511], [5.188, 2.589, 13.878], [2.807, 5.648, 17.311], [8.119, 3.844, 20.578], [5.864, 7.033, 13.992], [1.638, 4.107, 17.398], [5.488, 2.544, 16.905], [10.391, 1.914, 15.7], [2.978, 10.281, 21.04], [3.94, 1.907, 15.38], [1.146, 2.762, 18.467], [6.678, 10.437, 14.331], [2.167, 9.505, 12.343], [0.85, 10.426, 18.837], [3.437, 9.202, 15.614], [7.844, 3.968, 12.804], [10.314, 7.882, 15.636], [8.157, 0.325, 19.21], [8.87, 6.566, 15.145], [4.626, 9.756, 20.544], [4.047, 8.09, 13.717], [8.633, 5.398, 19.047], [2.135, 6.742, 12.481]]}, "structure_after_r2SCAN": {"cell_angstrom": [10.5, 10.5, 30.0], "elements": "O O O O O O O O O O Si O O Si O Si O Si Si Si O O Si O Si Si O O O O O O O O O Si Si Si Si O O O O Si Si Si Si O O O O O O Si O Si Si Si O Si Si O O O Si O O O O O O O O O Hf O O Hf O O O O Hf Hf O Hf Hf O O O O O O O Hf Hf Hf O O O Hf O O O O Hf O O O O O Hf Hf O O O O Hf O O O Hf Hf O O Hf Hf O O O Hf O Hf O O Hf Hf O Hf O Hf O O O O O In In V O O O In O In O O In O In O O V O O O", "tags": "1111110101100110011011001100011111101000000011001010110101000101010000002122121222221111211211111221122111122212122222112121221122222111112122111111111111111111111111", "positions_angstrom": [[2.375, 4.274, 11.472], [5.77, 5.739, 15.148], [8.25, 9.448, 10.254], [10.448, 10.348, 11.157], [10.397, 3.985, 10.767], [8.583, 4.254, 15.518], [4.453, 9.65, 7.041], [8.832, 2.502, 17.421], [8.537, 1.467, 6.593], [9.158, 6.131, 11.37], [2.478, 5.884, 11.243], [7.376, 3.233, 5.28], [0.946, 4.693, 7.282], [1.124, 0.335, 12.13], [5.888, 0.036, 10.828], [6.876, 3.673, 9.203], [5.668, 2.308, 6.805], [6.412, 9.147, 16.801], [1.339, 3.202, 10.782], [7.638, 4.477, 6.321], [7.272, 4.716, 10.333], [6.984, 2.11, 9.665], [7.037, 1.801, 6.065], [3.736, 7.984, 9.1], [0.762, 0.9, 15.173], [9.711, 10.025, 9.773], [4.227, 7.091, 6.694], [0.634, 2.072, 6.873], [2.06, 8.692, 7.175], [6.822, 5.912, 12.754], [10.426, 10.325, 16.028], [4.008, 6.139, 10.752], [7.104, 9.273, 12.734], [1.201, 6.218, 10.257], [10.312, 7.406, 17.522], [10.15, 5.696, 7.305], [2.616, 8.296, 13.191], [1.544, 3.213, 7.611], [5.978, 0.838, 9.452], [6.539, 0.26, 5.688], [0.088, 8.867, 9.007], [5.784, 6.479, 8.67], [7.687, 3.846, 7.819], [4.573, 2.698, 7.931], [7.894, 5.165, 11.76], [4.905, 7.139, 9.853], [0.469, 8.68, 7.425], [9.09, 5.178, 6.18], [5.98, 7.958, 10.759], [5.279, 3.87, 8.845], [7.385, 8.142, 17.595], [10.352, 9.984, 6.649], [1.58, 1.798, 11.557], [6.879, 9.277, 11.134], [9.738, 0.863, 8.78], [9.007, 2.701, 15.804], [5.798, 6.813, 7.063], [10.206, 5.544, 10.274], [4.536, 1.378, 8.887], [9.944, 0.983, 7.179], [3.575, 8.362, 7.511], [7.887, 1.998, 14.832], [6.461, 5.6, 6.234], [0.524, 0.568, 13.598], [6.073, 9.755, 6.904], [4.798, 8.916, 16.91], [9.519, 5.755, 8.799], [6.605, 8.215, 6.752], [3.15, 3.108, 7.27], [6.627, 10.364, 8.32], [1.504, 2.949, 9.199], [10.481, 7.232, 6.908], [4.998, 1.896, 22.884], [1.876, 8.491, 14.664], [1.496, 8.617, 24.273], [1.493, 9.871, 22.69], [10.157, 3.288, 20.346], [6.745, 6.032, 23.173], [3.146, 3.135, 20.932], [1.498, 7.145, 22.885], [6.744, 4.658, 24.643], [8.492, 9.873, 22.69], [10.246, 6.034, 23.173], [4.998, 3.365, 24.275], [2.367, 0.928, 15.517], [1.532, 4.242, 20.604], [10.223, 1.805, 18.978], [6.679, 3.137, 19.901], [8.495, 7.148, 22.883], [4.258, 4.554, 18.882], [5.174, 0.812, 19.14], [1.499, 4.62, 22.693], [5.183, 6.782, 18.376], [10.292, 0.703, 21.017], [6.865, 4.191, 14.2], [3.401, 6.783, 19.219], [8.935, 5.895, 16.782], [3.248, 2.218, 24.701], [3.245, 4.659, 24.651], [4.723, 8.758, 20.044], [10.611, 7.085, 19.487], [10.241, 2.219, 24.7], [3.248, 7.469, 24.701], [6.629, 10.815, 21.127], [1.588, 5.628, 19.085], [8.482, 9.95, 20.631], [0.452, 4.974, 16.637], [6.745, 9.909, 24.648], [8.496, 1.901, 22.874], [4.996, 7.148, 22.882], [6.781, 10.729, 16.98], [10.243, 0.783, 23.174], [5.06, 5.115, 17.045], [6.744, 7.466, 24.7], [10.246, 7.469, 24.699], [5.002, 9.872, 22.688], [4.993, 4.62, 22.692], [3.245, 0.783, 23.173], [6.606, 5.641, 20.885], [3.136, 3.895, 16.274], [1.495, 1.896, 22.89], [4.88, 4.039, 20.645], [4.997, 8.617, 24.273], [6.819, 8.922, 15.211], [3.246, 9.91, 24.642], [8.496, 3.367, 24.269], [6.73, 1.815, 18.224], [10.455, 5.816, 21.092], [8.496, 4.625, 22.687], [6.75, 2.216, 24.698], [8.495, 8.617, 24.274], [10.244, 4.66, 24.644], [6.748, 0.78, 23.172], [3.353, 5.789, 21.011], [4.877, 0.552, 14.654], [6.991, 6.858, 19.152], [1.423, 9.959, 20.46], [10.193, 8.771, 20.436], [1.496, 3.369, 24.277], [7.558, 8.313, 20.293], [3.247, 6.031, 23.178], [10.241, 9.91, 24.645], [1.993, 8.19, 19.586], [7.062, 5.392, 17.494], [5.322, 3.155, 13.878], [3.037, 6.119, 17.249], [8.378, 4.382, 20.557], [6.134, 7.482, 13.904], [1.899, 4.592, 17.364], [5.694, 3.046, 16.884], [10.551, 2.346, 15.446], [3.28, 10.801, 21.026], [4.17, 2.342, 15.369], [1.416, 3.275, 18.464], [6.863, 10.801, 14.298], [2.227, 9.614, 12.266], [1.137, 10.984, 18.821], [3.604, 9.637, 15.452], [8.127, 3.869, 12.664], [10.466, 8.349, 15.672], [8.416, 0.845, 19.167], [9.009, 7.02, 15.184], [4.937, 10.305, 20.539], [4.184, 8.355, 13.647], [8.903, 5.917, 19.029], [2.247, 6.871, 12.519]]}, "run_times": ["melt and quench of 2 cells with the learned potential PET-MAD, 64 runs (166 atoms): 2,128 to 5,548 s each on 4 vCPUs (AMD EPYC, Intel Xeon).", "r²SCAN relaxation, 127 runs (166 atoms): 118 to 1,987 s each on 16 vCPUs (AMD EPYC, Intel Xeon).", "HSE06 single point, 4 runs (166 atoms): 522 to 996 s each on 16 vCPUs (AMD EPYC, Intel Xeon)."]}